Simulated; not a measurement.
{"formula": "Ba3ScAl2O8", "space_group": "C2/m", "property": "refractive index and optical absorption", "method": {"name": "r²SCAN by independent particles, moved to HSE06's gap, without excitons, local fields, phonons or spin–orbit coupling", "program": "dft", "known_error": "We have no test on magnets, and in our tests on 54 other crystals with direct gaps over 1.2 eV, it missed the refractive index measured below the gap by 3% on average."}, "notes": ["The onsets share the error of HSE06's gap. We have no test on such magnets, and in our tests on 44 magnetic insulators of 3d metals HSE06 missed the measured gap by 0.7 eV on average.", "Coordinates of k are in the reciprocal axes of the conventional cell.", "The remaining notes are on the crystal's structure and ground state.", "Where the moments lie on non-metals, the gap in r²SCAN can be far narrower than a hybrid functional's.", "r²SCAN can choose the wrong magnetic order, or give one to a crystal that really has none."], "caution": "Some of these results are doubtful; see the notes after them.", "structure": {"cell": {"a": 9.98, "b": 5.725, "c": 7.374, "beta": 93.5}, "sites": [["Ba", "2a", 0, 0, 0], ["Ba", "4i", 0.3313, 0, 0.335], ["Sc", "2c", 0, 0, 0.5], ["Al", "4i", 0.3423, 0, 0.7621], ["O", "4i", 0.1688, 0, 0.701], ["O", "4i", 0.3797, 0, 0.9986], ["O", "8j", 0.0884, 0.2524, 0.3383]], "relaxed_in": "r²SCAN", "starting_structure": "a calculated one from the Alexandria database"}, "values": {"refractive_index_at_long_wavelengths": 1.93, "electronic_permittivity": 3.74, "refractive_index_at_589_nm": 2.12, "refractive_index_at_589_nm_by_polarisation": {"along b": 1.87, "at 17° from c": 1.95, "at 20° from a": 2.48}, "birefringence_at_long_wavelengths": 0.26, "birefringence_at_589_nm": 0.612, "abbe_number": null, "onset_of_direct_absorption_at_1_per_μm_eV": 2.34, "onset_above_band_gap_eV": 0.21, "onset_of_direct_absorption_at_10_per_μm_eV": 2.43, "direct_absorption_at_589_nm_per_μm": 0, "efficiency_of_an_ideal_solar_cell_0.5_μm_thick_by_direct_absorption_percent": 14.1}, "ground_state": {"method": "r²SCAN", "program": "dft", "energy_above_hull_meV_per_atom": 53, "magnetic_order": "ferromagnetic", "kind_of_order_is_decided_in_this_method": false}, "notes_on_the_results": {"notes": ["Every transition is moved up by 1.16 eV, which makes the least direct gap 2.29 eV, as in HSE06. The band gap in HSE06 is 2.13 eV, and without phonons nothing is absorbed between the two.", "The transition across r²SCAN's least direct gap, at a point near k = (0.76, 0, −0.23), is forbidden or nearly so: its Kane energy 2|p|²/m is under 0.01 eV. No transition at that point up to 3.0 eV higher has a mean Kane energy of 1 eV.", "Some polarisation reaches 1 per μm at 2.33 eV, and at 2.55 eV all of them do, a spread of 0.22 eV. The first polarisation lies at 32° from a and the last along b, 90° apart.", "Up to 9 eV, the mean ε₂, smoothed by 0.1 eV, has peaks of 2.2 at 2.6 eV, 1.8 at 3.6 eV and 3.2 at 7.6 eV.", "The mean index rises by 0.1638 from 656 to 486 nm, for an Abbe number of 6.8, which doesn't count, since the crystal absorbs at or near those wavelengths.", "Sunlight (AM1.5G) offers 11.9 mA/cm² above the band gap of 2.13 eV, of which a film 500 nm thick on a mirror, with no reflection at its front, absorbs 8.4 by direct transitions. With only the radiative loss of a perfect absorber with that gap, a film's efficiency would be 14.1%. That is as uncertain as the absorption near the edge.", "The shift exceeds the gap that it corrects, so the strength of the absorption near the edge is uncertain. Where that absorption is strong, the index is uncertain too, even at long wavelengths. In a magnet one shift for all transitions is crude, and those within an ion's own shell, which colour many such crystals, are missing.", "The remaining notes are on the crystal's structure and ground state.", "The crystal's relaxation began in space group P-3m1 with 14 atoms in the primitive cell, and didn't keep that symmetry.", "The magnetic order is undecided, since the lowest states are too close to rank with confidence."]}, "run_times": {"this_property": ["HSE06 single point with band energies (14 atoms, 36 k-points, bands at 6 k-points, spin-polarised): 26 s on 16 vCPUs (AMD EPYC).", "r²SCAN single point with independent-particle optics (14 atoms, 180 k-points, 90-point k-mesh for the optics, 113 bands, k·p interpolation between the k-points, spin-polarised): 33 s on 16 vCPUs (AMD EPYC).", "r²SCAN single point with independent-particle optics (14 atoms, 180 k-points, 1 k-point for the optics, 39 empty bands, spin-polarised): 24 s on 16 vCPUs (AMD EPYC).", "Together these used 22 vCPU-minutes."]}}